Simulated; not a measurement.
{"title": "Co-reactant's ligand exchange, on hydroxylated α-Al₂O₃(0001), with 15.3 bridging OH per nm²: first ZnEt₂ binds at O–H and loses Et as C₂H₆; and in this step H₂O replaces the grafted group's Et with OH, releasing C₂H₆", "sort": "co-reactant's ligand exchange", "process": "Steps of this sort occur in a co-reactant's half-cycle of atomic layer deposition. These molecules and this surface are one of many combinations that were calculated for comparison, and need not be a working process.", "equation": "O–ZnEt* + H₂O → O–Zn(OH)* + C₂H₆", "notation": "A star marks what is bound to the surface. The atoms before a grafted atom count the surface's hydrogens that its ligands have taken, and it may be bonded to more. Et is ethyl.", "surface": "hydroxylated α-Al₂O₃(0001), with 15.3 bridging OH per nm², carrying the product of O–H* + ZnEt₂ → O–ZnEt* + C₂H₆. As first prepared, its Zn atom was bonded to one O and two OH of the face's own", "molecules": ["ZnEt₂, diethylzinc (DEZ)", "H₂O, water", "C₂H₆, ethane"], "series": [{"series": "on several surfaces: first ZnEt₂ binds at X–H and loses Et as C₂H₆; and in this step H₂O replaces the grafted group's Et with OH, releasing C₂H₆", "what_changes": "the surface", "here": "hydroxylated α-Al₂O₃(0001), with 15.3 bridging OH per nm²"}], "method": {"slab": "The slab was cut from the bulk crystal, with 4 Al–O₃–Al layers, of which the lowest is held. Each outer Al was replaced by three H. Its back is bare and relaxed. The cell has r²SCAN+rVV10's own lattice constants. For this record DFT relaxed all but the 35 held atoms of the slab's 161 (Al₄₉ZnC₂H₂₅O₈₄), in a periodic cell of 12.58 by 12.58 Å at 120° (1.37 nm²) that is 25 Å high. Any DFT that went into making the slab beforehand, as for its lattice constants, was done in our DFT code, another plane-wave PAW code.", "dft": "Plane-wave PAW DFT in VASP 6.6.1, with a cutoff of 500 eV, the Γ point alone, Gaussian smearing of 0.01 eV and a dipole correction. Each gas is one molecule in a box, at the same cutoff. The PAW datasets are VASP's Al, C_GW_new, H_GW, O_GW_new and Zn_GW, whose projectors are applied in real space on slabs. Structures were converged on r²SCAN+rVV10's own forces, to 0.03 eV/Å unless a doubt says otherwise, by our optimiser, in which a learned potential only chooses the next point. Each energy is then a single point from a fresh start, with its total moment held at a whole number. Where a closed shell on a slab had orbitals that polarise easily, or a narrow gap, a start with opposed moments was tried too, and a triplet if that won, if the gap was narrow or, in r²SCAN+rVV10, if one atom had filled and empty levels close together. A molecule with a small gap was tried at other total moments. Other methods began from r²SCAN+rVV10's moments, and on a slab kept an open shell's total. The lowest state is given, and that search can miss a lower one. The values in HSE06-D3(BJ), rev-vdW-DF2 and RPBE are such single points on r²SCAN+rVV10's structures, and not those methods' own minima or saddles. RPBE has no dispersion term, so can put a state that dispersion binds, as it does a large adsorbed molecule, far too high. Short launches in RPBE start each run, seed its spins, and print the charges of r²SCAN+rVV10's orbitals, which they then hold still. Their energies and forces, of which VASP can warn, aren't used.", "search": "Paths were searched with the potential PET-MAD (PET-MAD-S 1.6, learned from r²SCAN without spin), with D3(BJ) added. From 3 choices of reacting atoms it relaxed 224 poses with the bonds half made, tried to climb from 32 of them to saddles, and drove the bonds from 20 other starts, and found 44 paths, repeats included. The choices were of these sorts: at the grafted Zn, with the molecule's hydrogen going straight to the Et; at the grafted Zn, with the molecule's proton passed on by an OH bonded to two Al; at the grafted Zn, with the molecule's proton passed on by an OH bonded to two Al and one Zn. A second learned potential made 177 further searches for saddles and relaxed 200 poses of the adsorbed gas. 8 of the lowest paths were then tried in DFT. The record gives one that runs downhill from the gas if there is one, and otherwise the lowest, preferring those without side reactions. Each saddle has a negative curvature in DFT, and was followed down on both sides. A lower path, or another reaction altogether, may exist. Any barrier between the gas and the path's start wasn't searched for in DFT.", "zero_point_terms": "They are harmonic, from the vibrations of 16 atoms at and around the reacting bonds, with all the others held. Each is for r²SCAN+rVV10's own states, and needn't suit a method whose value is between others. DFT's are from central differences of 0.03 Å, which soften the turning of an X–H, so that a free H₂'s or HF's reads up to about 200i cm⁻¹. "}, "known_errors": ["This sort of step missed our check against measurements. Against 4 measured apparent activation energies, of silanes with silica's OH and of water with Al–CH₃, with zero-point terms added, r²SCAN+rVV10 was off by 0.27 eV on average (31% of their mean size), and too low in 2. On the same structures the error was 0.26 eV (30%) in HSE06-D3(BJ), 0.28 eV (33%) in rev-vdW-DF2, 0.48 eV (56%) in RPBE. Of 5 differences over 0.3 eV between those cases, r²SCAN+rVV10 had the right sign in 3, and was off by 0.45 eV (55%) on average. One reference was measured in supercritical CO₂, and one is our slope through two measured rates. No barrier of a metal precursor, or on a nitride, was checked. As a rough test of energies, one molecule's ligand exchanges in r²SCAN+rVV10 released this share of a whole cycle's measured heat, which includes the film's condensation: 72% for Al₂O₃. These checks, and any counts of repeated searches, are from calculations in our DFT code, another code. On our DFT code's structures for 81 cases, VASP's barriers and energies differed from that code's by a mean 0.016 eV in r²SCAN+rVV10 (1.4% of their mean size), by 0.009 eV or less in HSE06-D3(BJ) and RPBE (under 1%), and by 0.031 eV in rev-vdW-DF2 (3%). In the 38 quickest of 64 cases that were repeated whole, r²SCAN+rVV10's values differed by a median 0.013 eV (1%). But three of those searches ended with another path or site, and had values up to fourfold, or 1.5 eV, apart.", "In 97 random steps of this kind, searched with one potential, a second search with twice the tries found a path more than 0.1 eV lower, or one with no barrier, in 16, where barriers averaged 0.9 eV. Three slower ones hadn't ended, and neither search can find a mechanism that wasn't among its routes.", "In our DFT code, a finer k-mesh moved barriers and reaction energies by under 0.01 eV on average (under 1%), and by 0.17 eV at most.", "Energies are electronic ones, extrapolated to no smearing, with no zero-point, thermal or entropy terms and no spin–orbit coupling. They hold for this slab and coverage, and the slab's size wasn't varied for this case."], "reacting_bonds": {"site_and_mechanism": "at the grafted Zn, with the molecule's hydrogen going straight to the Et", "bonds_to_form": ["H163–C156", "Zn154–O162"], "bonds_to_break": ["O162–H163", "Zn154–C156"]}, "outcome": "One saddle was found on the path.", "values": [{"quantity": "barrier", "definition": "The energy of the saddle less that of the adsorbed complex. The path itself starts 0.18 eV above the latter, and no barrier between those two was calculated.", "eV": {"r²SCAN+rVV10": 1.34, "HSE06-D3(BJ)": 1.41, "rev-vdW-DF2": 1.42, "RPBE": 1.4}, "agreement": "The slab's 3 methods with dispersion span 0.08 eV, or 6% of r²SCAN+rVV10's value.", "zero_point_term_to_add_eV": {"r²SCAN+rVV10": -0.14}}, {"quantity": "saddle's energy from the gas", "definition": "The energy of the saddle less that of the reactants apart. It's negative where the saddle lies below the gas's level.", "eV": {"r²SCAN+rVV10": 0.67, "HSE06-D3(BJ)": 0.77, "rev-vdW-DF2": 0.79, "RPBE": 1.14}, "agreement": "The slab's 3 methods with dispersion agree on the sign, and span 0.12 eV, or 18% of r²SCAN+rVV10's value. RPBE, without dispersion, has the same sign as r²SCAN+rVV10.", "zero_point_term_to_add_eV": {"r²SCAN+rVV10": -0.05}}, {"quantity": "reverse barrier", "definition": "The energy of the saddle less that of the path's end.", "eV": {"r²SCAN+rVV10": 1.53, "HSE06-D3(BJ)": 1.58, "rev-vdW-DF2": 1.56, "RPBE": 1.69}, "agreement": "The slab's 3 methods with dispersion span 0.05 eV, or 3% of r²SCAN+rVV10's value.", "zero_point_term_to_add_eV": {"r²SCAN+rVV10": -0.12}}, {"quantity": "adsorption energy", "definition": "The energy of the adsorbed complex less that of the reactants apart. It's negative where the gas binds, before it reacts. Only places near the reacting sites were searched.", "eV": {"r²SCAN+rVV10": -0.67, "HSE06-D3(BJ)": -0.63, "rev-vdW-DF2": -0.63, "RPBE": -0.25}, "agreement": "The slab's 3 methods with dispersion agree on the sign, and span 0.04 eV, or 6% of r²SCAN+rVV10's value. RPBE, without dispersion, has the same sign as r²SCAN+rVV10.", "zero_point_term_to_add_eV": {"r²SCAN+rVV10": 0.09}}, {"quantity": "reaction energy", "definition": "The energy of the products apart less that of the reactants apart. It's negative where the step releases energy. The surface after was relaxed from this path's end, and may not be in its lowest form.", "eV": {"r²SCAN+rVV10": -0.57, "HSE06-D3(BJ)": -0.51, "rev-vdW-DF2": -0.53, "RPBE": -0.71}, "agreement": "The slab's 3 methods with dispersion agree on the sign, and span 0.06 eV, or 11% of r²SCAN+rVV10's value. RPBE, without dispersion, has the same sign as r²SCAN+rVV10.", "zero_point_term_to_add_eV": {"r²SCAN+rVV10": 0.06}}, {"quantity": "reaction energy before anything leaves", "definition": "The energy of the path's end less that of the reactants apart.", "eV": {"r²SCAN+rVV10": -0.86, "HSE06-D3(BJ)": -0.81, "rev-vdW-DF2": -0.77, "RPBE": -0.54}, "agreement": "The slab's 3 methods with dispersion agree on the sign, and span 0.09 eV, or 10% of r²SCAN+rVV10's value. RPBE, without dispersion, has the same sign as r²SCAN+rVV10.", "zero_point_term_to_add_eV": {"r²SCAN+rVV10": 0.07}}, {"quantity": "desorption energy of what leaves", "definition": "The energy of the products apart less that of the path's end. It includes the surface's relaxation afterwards, and no barrier to it was searched for.", "eV": {"r²SCAN+rVV10": 0.29, "HSE06-D3(BJ)": 0.3, "rev-vdW-DF2": 0.24, "RPBE": -0.17}, "agreement": "The slab's 3 methods with dispersion agree on the sign, and span 0.06 eV, or 21% of r²SCAN+rVV10's value. RPBE, without dispersion, has the opposite sign to r²SCAN+rVV10.", "zero_point_term_to_add_eV": {"r²SCAN+rVV10": -0.02}}], "rate_constants": {"about": "log₁₀ of rates in s⁻¹ over one saddle at one site, by harmonic transition-state theory. Each takes its method's energies, and r²SCAN+rVV10's quantum vibrations of the atoms that the zero-point terms cover, with those under 50 cm⁻¹ raised to that. The spread is that of the methods with dispersion. It isn't the whole error, since tunnelling, other paths, anharmonic motion and the other atoms' entropy are left out. None is given where a barrier is too low for the theory, or from a molecule that the method binds by under 3kT. They haven't been checked against measurements, and aren't rates of growth or etching.", "tables": [{"of": "From the gas over the saddle. It's for a free site and an ideal gas at 1 Torr, and holds while adsorbed molecules mostly desorb again. None is given where they would mostly fill the site.", "rates": [{"celsius": 100, "log10_per_second": {"r²SCAN+rVV10": -5.6, "HSE06-D3(BJ)": -7.0, "rev-vdW-DF2": -7.2, "RPBE": -12.0}, "spread_in_decades": 1.6}, {"celsius": 200, "log10_per_second": {"r²SCAN+rVV10": -3.8, "HSE06-D3(BJ)": -5.0, "rev-vdW-DF2": -5.1, "RPBE": -8.9}, "spread_in_decades": 1.3}, {"celsius": 300, "log10_per_second": {"r²SCAN+rVV10": -2.7, "HSE06-D3(BJ)": -3.6, "rev-vdW-DF2": -3.7, "RPBE": -6.8}, "spread_in_decades": 1.0}, {"celsius": 400, "log10_per_second": {"r²SCAN+rVV10": -1.8, "HSE06-D3(BJ)": -2.6, "rev-vdW-DF2": -2.7, "RPBE": -5.4}, "spread_in_decades": 0.9}]}, {"of": "From the adsorbed complex over the saddle. The molecule can desorb instead, so this doesn't rank gases by how readily they react.", "rates": [{"celsius": 100, "log10_per_second": {"r²SCAN+rVV10": -3.7, "HSE06-D3(BJ)": -4.6, "rev-vdW-DF2": -4.8, "RPBE": -4.5}, "spread_in_decades": 1.1}, {"celsius": 200, "log10_per_second": {"r²SCAN+rVV10": -0.3, "HSE06-D3(BJ)": -0.9, "rev-vdW-DF2": -1.1, "RPBE": -0.9}, "spread_in_decades": 0.8}, {"celsius": 300, "log10_per_second": {"r²SCAN+rVV10": 2.0, "HSE06-D3(BJ)": 1.4, "rev-vdW-DF2": 1.3, "RPBE": 1.5}, "spread_in_decades": 0.7}, {"celsius": 400, "log10_per_second": {"r²SCAN+rVV10": 3.6, "HSE06-D3(BJ)": 3.1, "rev-vdW-DF2": 3.0, "RPBE": null}, "spread_in_decades": 0.6}]}, {"of": "Backwards from the path's end over the saddle. The molecule can desorb instead, so this doesn't rank gases by how readily they react.", "rates": [{"celsius": 100, "log10_per_second": {"r²SCAN+rVV10": -7.6, "HSE06-D3(BJ)": -8.4, "rev-vdW-DF2": -8.1, "RPBE": null}, "spread_in_decades": 0.8}, {"celsius": 200, "log10_per_second": {"r²SCAN+rVV10": -3.6, "HSE06-D3(BJ)": -4.2, "rev-vdW-DF2": -4.0, "RPBE": null}, "spread_in_decades": 0.6}, {"celsius": 300, "log10_per_second": {"r²SCAN+rVV10": -1.0, "HSE06-D3(BJ)": -1.5, "rev-vdW-DF2": -1.3, "RPBE": null}, "spread_in_decades": 0.5}, {"celsius": 400, "log10_per_second": {"r²SCAN+rVV10": 0.8, "HSE06-D3(BJ)": 0.4, "rev-vdW-DF2": 0.5, "RPBE": null}, "spread_in_decades": 0.4}]}]}, "notes": ["The search met a form of the surface 0.07 eV below the one that it began from, and energies count from the lower. A state that doesn't share that form may be too high by about as much.", "A separate search over sites and conformers found no product of this equation alone that lies more than 0.05 eV below this path's.", "HSE06-D3(BJ)'s exact exchange is on VASP's coarser grid (PRECFOCK = Fast). "], "states": {"about": "All of these are r²SCAN+rVV10's, unless a key names another method. An atom's number is its place in the cell, and a bonded neighbour is any atom within about 1.3 times the sum of the covalent radii, which at a saddle can be a mere contact. Energies count from the surface before the step, with any arriving gas far away. An imaginary wavenumber is from DFT's curvature along a direction that the optimiser's model gave, so its size is roughly a lower limit. Stiff vibrations are the harmonic ones above 1300 cm⁻¹, of the atoms around the reacting bonds alone. A slab's gap and edges are those of the whole thin slab at its k-points, surface states and underside included, so they aren't the material's own. Where a molecule has no bound empty level, its LUMO is a state of its box. The dipole is the whole cell's, and is positive where its positive end is on top. Bader's charges are from VASP's smooth valence density, in basins that critic2 found, and in tests lay up to 0.23 e from those of our DFT code (about 6% of Si's, and 10% of H's). ", "in_order": [{"state": "the surface before the step", "is": "a minimum", "lengths_Å": {"Zn154–C156": 1.93}, "bonded_neighbours_Å": {"Zn154": "O114 1.88, O121 2.23, O128 2.25, C156 1.93", "C156": "H160 1.10, H161 1.10, C155 1.53, Zn154 1.93"}, "bader_charges_e": {"Zn154": 1.02, "C156": -0.21}, "gap_eV": {"r²SCAN+rVV10": 4.82, "HSE06-D3(BJ)": 5.41}, "band_edges_from_the_vacuum_eV": {"r²SCAN+rVV10": {"highest_filled": -5.74, "lowest_empty": -0.91}, "HSE06-D3(BJ)": {"highest_filled": -6.32, "lowest_empty": -0.91}}, "dipole_e_Å": 0.41}, {"state": "the arriving gas", "is": "a molecule of H₂O", "lengths_Å": {"O162–H163": 0.96}, "stiff_vibrations_per_cm": [1629, 3778, 3882], "bonded_neighbours_Å": {"O162": "H163 0.96, H164 0.96", "H163": "O162 0.96"}, "bader_charges_e": {"O162": -1.25, "H163": 0.62}, "homo_lumo_gap_eV": {"r²SCAN+rVV10": 7.19, "HSE06-D3(BJ)": 7.95}}, {"state": "the adsorbed complex", "is": "a minimum off the path, the lowest that was found with the gas whole, which may lie at another site", "energy_eV": -0.67, "lengths_Å": {"O162–H163": 0.96, "H164–O133": 1.69, "O162–H139": 1.97}, "bonded_neighbours_Å": {"O133": "H148 0.98, Al107 1.82, Al105 1.97", "H139": "O119 0.97", "O162": "H163 0.96, H164 0.99", "H163": "O162 0.96", "H164": "O162 0.99"}, "bader_charges_e": {"O133": -1.5, "H139": 0.67, "O162": -1.31, "H163": 0.63, "H164": 0.66, "sum over the atoms from the gas": -0.02}, "gap_eV": {"r²SCAN+rVV10": 4.9, "HSE06-D3(BJ)": 5.47}, "dipole_e_Å": 0.46}, {"state": "the path's start", "is": "a minimum", "energy_eV": -0.5, "lengths_Å": {"H163–C156": 2.6, "Zn154–O162": 3.43, "O162–H163": 0.97, "Zn154–C156": 1.93}}, {"state": "the saddle", "is": "a saddle", "energy_eV": 0.67, "lengths_Å": {"H163–C156": 1.41, "Zn154–O162": 2.1, "O162–H163": 1.29, "Zn154–C156": 2.15}, "angles_deg": {"O162–H163–C156": 168, "Zn154–C156–H163": 55, "H163–O162–Zn154": 58, "C156–Zn154–O162": 78}, "imaginary_wavenumber_per_cm": 1303, "bonded_neighbours_Å": {"Zn154": "H163 1.78, O114 1.88, O162 2.10, O128 2.11, C156 2.15", "C156": "H160 1.10, H161 1.10, C155 1.53, Zn154 2.15", "O162": "H164 0.96, Zn154 2.10", "H163": "Zn154 1.78"}, "bader_charges_e": {"Zn154": 1.26, "C156": -0.34, "O162": -1.26, "H163": 0.41}, "gap_eV": {"r²SCAN+rVV10": 4.48, "HSE06-D3(BJ)": 5.15}, "dipole_e_Å": 0.39}, {"state": "the path's end", "is": "a minimum", "energy_eV": -0.86, "lengths_Å": {"H163–C156": 1.09, "Zn154–O162": 1.8, "O162–H163": 2.99, "Zn154–C156": 3.89}, "bonded_neighbours_Å": {"Zn154": "O162 1.80, O114 1.87, O128 2.17, O121 2.19", "C156": "H163 1.09, H160 1.09, H161 1.09, C155 1.52", "O162": "H164 0.96, Zn154 1.80", "H163": "C156 1.09"}, "bader_charges_e": {"Zn154": 1.25, "C156": 0.06, "O162": -1.24, "H163": -0.04}, "gap_eV": {"r²SCAN+rVV10": 4.98, "HSE06-D3(BJ)": 5.93}, "dipole_e_Å": 0.31}, {"state": "the surface after the step", "is": "a minimum", "lengths_Å": {"Zn154–O162": 1.79}, "stiff_vibrations_per_cm": [3482, 3575, 3827], "bonded_neighbours_Å": {"Zn154": "O162 1.79, O114 1.87, O128 2.17, O121 2.19", "O162": "H164 0.96, Zn154 1.79"}, "bader_charges_e": {"Zn154": 1.25, "O162": -1.25}, "gap_eV": {"r²SCAN+rVV10": 4.93, "HSE06-D3(BJ)": 5.86}, "band_edges_from_the_vacuum_eV": {"r²SCAN+rVV10": {"highest_filled": -6.04, "lowest_empty": -1.12}, "HSE06-D3(BJ)": {"highest_filled": -6.96, "lowest_empty": -1.1}}, "dipole_e_Å": 0.27}, {"state": "the leaving gas", "is": "a molecule of C₂H₆", "lengths_Å": {"H163–C156": 1.09}, "bonded_neighbours_Å": {"C156": "H160 1.09, H161 1.09, H163 1.09, C155 1.52", "H163": "C156 1.09"}, "bader_charges_e": {"C156": 0.04, "H163": -0.03}, "homo_lumo_gap_eV": {"r²SCAN+rVV10": 8.34, "HSE06-D3(BJ)": 8.75}}]}, "structures": {"about": "Positions in Å of the reacting groups and the atoms that hold them, with the vacuum along +z. The slab is periodic in its plane, so two bonded atoms may be printed a cell apart. The minima and saddles are r²SCAN+rVV10's.", "the path's start": "O114 1.48 6.70 12.56; O121 0.67 4.30 12.64; O128 3.18 4.71 12.61; Zn154 1.74 5.62 14.07; C155 2.19 3.49 15.95; C156 1.81 4.97 15.89; H157 2.11 3.07 16.96; H158 1.55 2.88 15.30; H159 3.23 3.32 15.61; H160 2.45 5.56 16.55; H161 0.80 5.10 16.30; O162 4.94 6.40 15.03; H163 4.17 5.88 15.31; H164 5.30 5.92 14.27", "the saddle": "O114 1.47 6.71 12.54; O121 0.69 4.31 12.64; O128 3.20 4.70 12.62; Zn154 1.96 5.67 14.02; C155 1.40 3.46 16.06; C156 1.23 4.98 15.92; H157 0.68 3.01 16.74; H158 1.28 2.96 15.09; H159 2.40 3.21 16.43; H160 1.19 5.46 16.91; H161 0.25 5.21 15.48; O162 3.51 6.25 15.31; H163 2.47 5.61 15.73; H164 4.26 5.65 15.28", "the path's end": "O114 1.48 6.70 12.57; O121 0.67 4.30 12.64; O128 3.18 4.70 12.61; Zn154 1.79 5.57 14.03; C155 -1.15 3.42 15.86; C156 -1.57 4.89 15.87; H157 -1.94 2.78 15.46; H158 -0.24 3.28 15.27; H159 -0.92 3.06 16.87; H160 -2.48 5.04 16.45; H161 -1.73 5.26 14.86; O162 2.08 4.94 15.68; H163 -0.78 5.50 16.32; H164 1.80 5.54 16.38"}, "run_times": ["search for the lowest product with the learned potential PET-MAD and D3(BJ), 2 runs (164 to 169 atoms): 488 to 622 s each on 16 vCPUs (AMD EPYC, Intel Xeon).", "first guesses at the step's saddles with the learned potential PET-MAD and D3(BJ), 2 runs (164 to 169 atoms): 815 to 1,228 s each on 16 vCPUs (AMD EPYC, Intel Xeon).", "relaxations with a learned potential, and not DFT, 3 runs (156 to 164 atoms): 31 to 39 s each on one shared H100.", "checks of the proposed structures with the learned potential PET-MAD and D3(BJ), 3 runs (164 to 169 atoms): 51 to 251 s each on 8 vCPUs (AMD EPYC, Intel Xeon).", "r²SCAN+rVV10 relaxation in VASP, with the learned potential PET-MAD choosing the steps, 16 runs (154 to 164 atoms): 403 to 1,781 s each on 32 vCPUs (AMD EPYC, Intel Xeon).", "r²SCAN+rVV10 single point in VASP, after a rough start in RPBE, 19 runs (154 to 164 atoms): 322 to 558 s each on 32 vCPUs (AMD EPYC, Intel Xeon).", "r²SCAN+rVV10 relaxation of a molecule in VASP, with the learned potential PET-MAD choosing the steps, 6 runs (3 to 15 atoms): 89 to 7,446 s each on 8 vCPUs (AMD EPYC, Intel Xeon).", "r²SCAN+rVV10 single point of a molecule in VASP, after a rough start in RPBE, 4 runs (3 to 15 atoms): 86 to 295 s each on 8 vCPUs (AMD EPYC, Intel Xeon).", "search for the step's paths with the learned potential PET-MAD and D3(BJ) (164 atoms): 9,770 s on 16 vCPUs (Intel Xeon).", "searches for saddles and their ends with a learned potential, and not DFT, 3 runs (164 atoms): 36 to 468 s each on one shared H100.", "turning groups about their bonds, with no energies: 3 s on 4 vCPUs (AMD EPYC).", "r²SCAN+rVV10 search for saddles and their ends in VASP, with the learned potential PET-MAD choosing the steps (164 atoms): 19,004 s on 32 vCPUs (AMD EPYC).", "rev-vdW-DF2 single point of a molecule in VASP, after a rough start in RPBE, 2 runs (3 to 8 atoms): 30 to 31 s each on 8 vCPUs (AMD EPYC, Intel Xeon).", "RPBE single point of a molecule in VASP, after a rough start in RPBE, 2 runs (3 to 8 atoms): 14 to 17 s each on 8 vCPUs (AMD EPYC, Intel Xeon).", "HSE06-D3(BJ) single point of a molecule in VASP, after a rough start in RPBE, 2 runs (3 to 8 atoms): 22 to 25 s each on 8 vCPUs (AMD EPYC, Intel Xeon).", "rev-vdW-DF2 single point in VASP, after a rough start in RPBE, 5 runs (156 to 164 atoms): 336 to 681 s each on 16 vCPUs (AMD EPYC, Intel Xeon).", "RPBE single point in VASP, after a rough start in RPBE, 5 runs (156 to 164 atoms): 244 to 355 s each on 16 vCPUs (AMD EPYC, Intel Xeon).", "HSE06-D3(BJ) single point in VASP, after a rough start in RPBE, 5 runs (156 to 164 atoms): 811 to 1,488 s each on 32 vCPUs (AMD EPYC).", "r²SCAN+rVV10 force constants by finite differences in VASP, 5 runs (156 to 164 atoms): 6,899 to 16,671 s each on 32 vCPUs (AMD EPYC).", "r²SCAN+rVV10 force constants by finite differences in VASP, 2 runs (3 to 8 atoms): 363 to 1,308 s each on 8 vCPUs (AMD EPYC, Intel Xeon)."]}